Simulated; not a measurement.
{"formula": "CaCuN", "space_group": "C2/c", "property": "spin–orbit splittings at the band edges", "method": {"name": "r²SCAN with spin–orbit coupling", "program": "dft", "known_error": "In our tests on 11 semiconductors with no atom heavier than tellurium, r²SCAN's split-off energies were typically 5% under the measured ones (in Carrier and Wei, arXiv:cond-mat/0403409), while its gaps are usually too narrow, and its spin splittings have had only one test against measurement (Sakano et al., arXiv:1205.3005)."}, "notes": ["The bands, and so the gap, were made self-consistent with spin–orbit coupling, with no atom moved.", "The crystal has an inversion, which with time reversal keeps every level twofold, so no band's spins are split.", "Coordinates of k are in the reciprocal axes of the conventional cell."], "values": {"r²SCAN_gap_without_the_coupling_eV": 0.75, "r²SCAN_gap_with_the_coupling_eV": 0.74, "valence_top_at": "zone-boundary point k = (1, 0, 0)", "conduction_bottom_at": "zone-boundary point k = (1, 0, 0)", "valence_spin_splitting_meV": 0, "valence_spin_splitting_coefficient_α_eV_Å": 0, "conduction_spin_splitting_meV": 0, "conduction_spin_splitting_coefficient_α_eV_Å": 0}, "structure": {"cell": {"a": 13.319, "b": 5.149, "c": 8.356, "beta": 104.31}, "sites": [["Ca", "4e", 0, 0.257, 0.25], ["Ca", "8f", 0.169, 0.2389, 0.6232], ["Cu", "4c", 0.25, 0.25, 0], ["Cu", "8f", 0.0676, 0.26, 0.9213], ["N", "4a", 0, 0, 0], ["N", "8f", 0.1634, 0.4973, 0.3735]], "relaxed_in": "r²SCAN", "starting_structure": "a guess, made by putting other elements into another crystal's structure, and relaxing or resizing it with learned potentials"}, "ground_state": {"method": "r²SCAN", "program": "dft", "energy_above_hull_meV_per_atom": 27, "magnetic_order": "none"}, "notes_on_the_results": {"notes": ["Without the coupling, the valence edge at the zone-boundary point k = (1, 0, 0) has three levels within 209 meV. With it, the second pair of levels there lies 190 meV lower than the first, and the third 230 meV lower. The closest fit to one threefold level has a split-off energy of 54 meV. That doesn't count as a value, since unrelated levels can fit an energy so far under their spread by chance.", "Without the coupling, the conduction edge isn't a threefold level that lies clear of the other bands, so it gets no split-off energy.", "The remaining notes are on the crystal's structure and ground state.", "The crystal lies 27 meV per atom above another structure of this formula, one from Alexandria in space group P4_2/mmc.", "At its size, the gap in r²SCAN is typically 20 to 40% too narrow, by our tests, and can be under half the real one."]}, "run_times": {"this_property": ["r²SCAN+SOC single point with band energies (18 atoms, 72 k-points, with a search for the band edges over many further k-points): 26 s on 16 vCPUs (AMD EPYC)."]}}